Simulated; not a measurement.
{"formula": "AgNbS2", "space_group": "P6_3/mmc", "property": "orbital make-up of the electronic states", "method": {"name": "r²SCAN, with Löwdin's projections of the states", "program": "our DFT code", "known_error": "In our tests on 61 crystals, our DFT code and VASP agreed within 0.05 eV on a centre and 1 point on a share nine times in ten, but another choice of orbitals often changes a share by 10 to 60% of itself, and typically moves a centre by 0.1 eV, or by 0.3 for an early metal's d and 0.7 for a metal's p."}, "notes": ["Our DFT code projects the states on free atoms' orbitals, made orthogonal by Löwdin's method, and our own script averages over energy, so counts and shares are approximate.", "A shell's centre is the mean energy of the middle 80% of its filled states, over all its element's atoms, and its marks are the means around their 10% and 90% points. Its count includes its share of the bonds, so a formally empty shell has one too.", "Energies are from the Fermi level, and states are counted down to −12 eV, or −17 for Nb 4d and S 3p. A shell may have gaps between its marks, so its centre is a mean and needn't be a level. Weight in a distant band can pull a mark far out, and the centre too.", "Densities of states are of both spins, and are converged to about 5%, except beside narrow peaks and in dips. Those at the Fermi level are averaged over about 0.1 eV, so beside a steep edge they take in its tail.", "The rest of the states lies in shells that aren't named, such as most elements' outer s, or in no orbital, as between the atoms. Most metals' empty p shells aren't projected on, so their neighbours' counts and shares take in part of that weight.", "The remaining notes are on the crystal's structure and ground state.", "r²SCAN puts Cu's and Ag's filled d levels too high, so such a compound's gap is typically 0.6 to 1.1 eV too narrow, and can close."], "values": {"filled_shells": {"Ag 4d": {"electrons_per_atom": 9.8, "centre_eV": -4.82, "lower_mark_eV": -6.1, "upper_mark_eV": -3.5}, "Nb 4d": {"electrons_per_atom": 4.2, "centre_eV": -3.2, "lower_mark_eV": null, "upper_mark_eV": -0.6}, "S 3p": {"electrons_per_atom": 4.5, "centre_eV": -4.27, "lower_mark_eV": -6.6, "upper_mark_eV": -2.4}}, "states_at_the_fermi_level_per_eV_per_atom": 0.086, "mean_states_per_eV_per_atom_in_ranges_from_the_fermi_level": {"−1.5 to 0 eV": 0.33, "−0.3 to 0 eV": 0.13, "0 to 0.3 eV": 0.082, "0 to 1.5 eV": 0.23}, "shares_at_the_fermi_level_percent": {"Nb 4d": 67, "S 3p": 13, "Ag 4d": 2, "the rest": 18}, "states_at_the_fermi_level_per_eV_per_atom_of_its_element": {"Ag 4d": 0.006, "Nb 4d": 0.23, "S 3p": 0.023}}, "structure": {"cell": {"a": 3.348, "c": 15.749}, "sites": [["Ag", "2a", 0, 0, 0], ["Nb", "2c", "1/3", "2/3", 0.25], ["S", "4e", 0, 0, 0.1518]], "relaxed_in": "r²SCAN", "starting_structure": "a calculated one, made by putting other elements into a structure from the Materials Project or the Crystallography Open Database and relaxing it with the learned potential PET-OMat"}, "ground_state": {"method": "r²SCAN", "program": "our DFT code", "energy_above_hull_meV_per_atom": 0, "magnetic_order": "none"}, "notes_on_the_results": {"notes": ["Part of Nb 4d lies far down, among the s bands, which pull its lower mark down to −9.4 eV, so that isn't given as a value.", "Within 1.5 eV of the Fermi level the density of states, per eV and atom and averaged over about 0.1 eV, is highest (0.78) at −0.85 eV. It stays above half of that from −1.08 to −0.53 eV. Within 1.5 eV of the Fermi level it is lowest (0.036) at the lower end of that range."]}, "run_times": {"this_property": ["Our DFT code, r²SCAN single point with density of states (8 atoms, 432 k-points, 2,645-point k-mesh for the density of states): 11 s on 16 vCPUs (AMD EPYC)."]}}